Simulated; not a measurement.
{"series": "on amorphous SiO₂ with 4.1 OH per nm²: Si(nPr)L₃ binds at O–H and loses L as HL", "what_changes": "the ligand L", "about": "These values are gathered from the members' own records, and the series may have further members that aren't given here. A pair of members is compared in the methods that have both. The methods disagree on it if two put it in opposite orders, each by more than any stated margin, and it's otherwise too close to tell if one is within that margin. Signs are counted likewise. A percentage is null where the mean size is within the margin. Agreement between methods doesn't show that they're right.", "quantities": [{"quantity": "the barrier from the lowest earlier minimum on the surface to the saddle, in eV", "methods_and_checks": ["Plane-wave PAW DFT on slabs in the DFT code, with no zero-point terms. A learned potential proposed the structures, r²SCAN+rVV10 converged them, and any other method is a single point on those. This sort of step missed our check against measurements. Against 4 measured apparent activation energies, of silanes with silica's OH and of water with Al–CH₃, with zero-point terms added, r²SCAN+rVV10 was off by 0.27 eV on average (31% of their mean size), and too low in 2. On the same structures the error was 0.26 eV (30%) in HSE06-D3(BJ), 0.28 eV (33%) in rev-vdW-DF2, 0.48 eV (56%) in RPBE. Of 5 differences over 0.3 eV between those cases, r²SCAN+rVV10 had the right sign in 3, and was off by 0.45 eV (55%) on average. One reference was measured in supercritical CO₂, and one is our slope through two measured rates. No barrier of a metal precursor, or on a nitride, was checked. As a rough test of energies, one molecule's ligand exchanges in r²SCAN+rVV10 released this share of a whole cycle's measured heat, which includes the film's condensation: 72% for Al₂O₃. RPBE has no dispersion term, so can put a state that dispersion binds, as it does a large adsorbed molecule, far too high. The methods' agreement is therefore also counted without it. A value “on a cluster” is a hybrid's on the slab, corrected to the named method on a cluster that is cut from it, and so isn't independent of that hybrid's."], "members": [{"member": "Cl", "note": "Its own record lists a doubt. It lies at whichever site of one amorphous patch its own search chose, so a difference from another member can be that of their sites.", "r²SCAN+rVV10": 1.27, "CCSD(T) on a cluster": 1.42, "HSE06-D3(BJ)": 1.42, "rev-vdW-DF2": 1.27, "RPBE": 1.02, "ωB97M-V": 1.38}, {"member": "OMe", "note": "It lies at whichever site of one amorphous patch its own search chose, so a difference from another member can be that of their sites.", "r²SCAN+rVV10": 1.41, "CCSD(T) on a cluster": 1.53, "HSE06-D3(BJ)": 1.57, "rev-vdW-DF2": 1.41, "RPBE": 1.26, "ωB97M-V": 1.48}], "agreement": {"margin": 0.03, "all methods but CCSD(T) on a cluster and RPBE": {"on_each_member's_sign": {"agree": 2, "disagree": 0}, "on_each_pair's_order": {"agree": 1, "disagree": 0}}, "all methods": {"on_each_member's_sign": {"agree": 2, "disagree": 0}, "on_each_pair's_order": {"agree": 1, "disagree": 0}}, "HSE06-D3(BJ) against r²SCAN+rVV10": {"on_each_member's_sign": {"agree": 2, "disagree": 0}, "on_each_pair's_order": {"agree": 1, "disagree": 0}, "mean_difference": 0.155, "mean_absolute_difference_as_percent_of_the_mean_size": 11.6, "mean_absolute_difference_in_changes_between_members_as_percent_of_their_mean_size": 7.1}, "rev-vdW-DF2 against r²SCAN+rVV10": {"on_each_member's_sign": {"agree": 2, "disagree": 0}, "on_each_pair's_order": {"agree": 1, "disagree": 0}, "mean_difference": 0.0, "mean_absolute_difference_as_percent_of_the_mean_size": 0.0, "mean_absolute_difference_in_changes_between_members_as_percent_of_their_mean_size": 0.0}, "ωB97M-V against r²SCAN+rVV10": {"on_each_member's_sign": {"agree": 2, "disagree": 0}, "on_each_pair's_order": {"agree": 1, "disagree": 0}, "mean_difference": 0.09, "mean_absolute_difference_as_percent_of_the_mean_size": 6.7, "mean_absolute_difference_in_changes_between_members_as_percent_of_their_mean_size": 28.6}, "CCSD(T) on a cluster against r²SCAN+rVV10": {"on_each_member's_sign": {"agree": 2, "disagree": 0}, "on_each_pair's_order": {"agree": 1, "disagree": 0}, "mean_difference": 0.135, "mean_absolute_difference_as_percent_of_the_mean_size": 10.1, "mean_absolute_difference_in_changes_between_members_as_percent_of_their_mean_size": 21.4}, "RPBE against r²SCAN+rVV10": {"on_each_member's_sign": {"agree": 2, "disagree": 0}, "on_each_pair's_order": {"agree": 1, "disagree": 0}, "mean_difference": -0.2, "mean_absolute_difference_as_percent_of_the_mean_size": 14.9, "mean_absolute_difference_in_changes_between_members_as_percent_of_their_mean_size": 71.4}}}, {"quantity": "the largest rise on the whole way from the reactants to the products, any desorption included, in eV", "methods_and_checks": ["Plane-wave PAW DFT on slabs in the DFT code, with no zero-point terms. A learned potential proposed the structures, r²SCAN+rVV10 converged them, and any other method is a single point on those. This sort of step missed our check against measurements. Against 4 measured apparent activation energies, of silanes with silica's OH and of water with Al–CH₃, with zero-point terms added, r²SCAN+rVV10 was off by 0.27 eV on average (31% of their mean size), and too low in 2. On the same structures the error was 0.26 eV (30%) in HSE06-D3(BJ), 0.28 eV (33%) in rev-vdW-DF2, 0.48 eV (56%) in RPBE. Of 5 differences over 0.3 eV between those cases, r²SCAN+rVV10 had the right sign in 3, and was off by 0.45 eV (55%) on average. One reference was measured in supercritical CO₂, and one is our slope through two measured rates. No barrier of a metal precursor, or on a nitride, was checked. As a rough test of energies, one molecule's ligand exchanges in r²SCAN+rVV10 released this share of a whole cycle's measured heat, which includes the film's condensation: 72% for Al₂O₃. RPBE has no dispersion term, so can put a state that dispersion binds, as it does a large adsorbed molecule, far too high. The methods' agreement is therefore also counted without it. A value “on a cluster” is a hybrid's on the slab, corrected to the named method on a cluster that is cut from it, and so isn't independent of that hybrid's."], "members": [{"member": "Cl", "note": "Its own record lists a doubt. It lies at whichever site of one amorphous patch its own search chose, so a difference from another member can be that of their sites.", "r²SCAN+rVV10": 1.27, "CCSD(T) on a cluster": 1.42, "HSE06-D3(BJ)": 1.42, "rev-vdW-DF2": 1.27, "RPBE": 1.44, "ωB97M-V": 1.38}, {"member": "OMe", "note": "It lies at whichever site of one amorphous patch its own search chose, so a difference from another member can be that of their sites.", "r²SCAN+rVV10": 1.41, "CCSD(T) on a cluster": 1.53, "HSE06-D3(BJ)": 1.57, "rev-vdW-DF2": 1.41, "RPBE": 1.31, "ωB97M-V": 1.48}], "agreement": {"margin": 0.03, "all methods but CCSD(T) on a cluster and RPBE": {"on_each_member's_sign": {"agree": 2, "disagree": 0}, "on_each_pair's_order": {"agree": 1, "disagree": 0}}, "all methods": {"on_each_member's_sign": {"agree": 2, "disagree": 0}, "on_each_pair's_order": {"agree": 0, "disagree": 1}}, "HSE06-D3(BJ) against r²SCAN+rVV10": {"on_each_member's_sign": {"agree": 2, "disagree": 0}, "on_each_pair's_order": {"agree": 1, "disagree": 0}, "mean_difference": 0.155, "mean_absolute_difference_as_percent_of_the_mean_size": 11.6, "mean_absolute_difference_in_changes_between_members_as_percent_of_their_mean_size": 7.1}, "rev-vdW-DF2 against r²SCAN+rVV10": {"on_each_member's_sign": {"agree": 2, "disagree": 0}, "on_each_pair's_order": {"agree": 1, "disagree": 0}, "mean_difference": 0.0, "mean_absolute_difference_as_percent_of_the_mean_size": 0.0, "mean_absolute_difference_in_changes_between_members_as_percent_of_their_mean_size": 0.0}, "ωB97M-V against r²SCAN+rVV10": {"on_each_member's_sign": {"agree": 2, "disagree": 0}, "on_each_pair's_order": {"agree": 1, "disagree": 0}, "mean_difference": 0.09, "mean_absolute_difference_as_percent_of_the_mean_size": 6.7, "mean_absolute_difference_in_changes_between_members_as_percent_of_their_mean_size": 28.6}, "CCSD(T) on a cluster against r²SCAN+rVV10": {"on_each_member's_sign": {"agree": 2, "disagree": 0}, "on_each_pair's_order": {"agree": 1, "disagree": 0}, "mean_difference": 0.135, "mean_absolute_difference_as_percent_of_the_mean_size": 10.1, "mean_absolute_difference_in_changes_between_members_as_percent_of_their_mean_size": 21.4}, "RPBE against r²SCAN+rVV10": {"on_each_member's_sign": {"agree": 2, "disagree": 0}, "on_each_pair's_order": {"agree": 0, "disagree": 1}, "mean_difference": 0.035, "mean_absolute_difference_as_percent_of_the_mean_size": 10.1, "mean_absolute_difference_in_changes_between_members_as_percent_of_their_mean_size": 192.9}}}, {"quantity": "the saddle's energy from the gas, in eV", "methods_and_checks": ["Plane-wave PAW DFT on slabs in the DFT code, with no zero-point terms. A learned potential proposed the structures, r²SCAN+rVV10 converged them, and any other method is a single point on those. This sort of step missed our check against measurements. Against 4 measured apparent activation energies, of silanes with silica's OH and of water with Al–CH₃, with zero-point terms added, r²SCAN+rVV10 was off by 0.27 eV on average (31% of their mean size), and too low in 2. On the same structures the error was 0.26 eV (30%) in HSE06-D3(BJ), 0.28 eV (33%) in rev-vdW-DF2, 0.48 eV (56%) in RPBE. Of 5 differences over 0.3 eV between those cases, r²SCAN+rVV10 had the right sign in 3, and was off by 0.45 eV (55%) on average. One reference was measured in supercritical CO₂, and one is our slope through two measured rates. No barrier of a metal precursor, or on a nitride, was checked. As a rough test of energies, one molecule's ligand exchanges in r²SCAN+rVV10 released this share of a whole cycle's measured heat, which includes the film's condensation: 72% for Al₂O₃. RPBE has no dispersion term, so can put a state that dispersion binds, as it does a large adsorbed molecule, far too high. The methods' agreement is therefore also counted without it. A value “on a cluster” is a hybrid's on the slab, corrected to the named method on a cluster that is cut from it, and so isn't independent of that hybrid's."], "members": [{"member": "Cl", "note": "Its own record lists a doubt. It lies at whichever site of one amorphous patch its own search chose, so a difference from another member can be that of their sites.", "r²SCAN+rVV10": 0.46, "CCSD(T) on a cluster": 0.57, "HSE06-D3(BJ)": 0.47, "rev-vdW-DF2": 0.54, "RPBE": 1.44, "ωB97M-V": 0.5}, {"member": "OMe", "note": "It lies at whichever site of one amorphous patch its own search chose, so a difference from another member can be that of their sites.", "r²SCAN+rVV10": -0.01, "CCSD(T) on a cluster": 0.06, "HSE06-D3(BJ)": 0.02, "rev-vdW-DF2": 0.05, "RPBE": 1.31, "ωB97M-V": 0.01}], "agreement": {"margin": 0.03, "all methods but CCSD(T) on a cluster and RPBE": {"on_each_member's_sign": {"agree": 1, "disagree": 0, "too_close_to_tell": 1}, "on_each_pair's_order": {"agree": 1, "disagree": 0}}, "all methods": {"on_each_member's_sign": {"agree": 1, "disagree": 0, "too_close_to_tell": 1}, "on_each_pair's_order": {"agree": 1, "disagree": 0}}, "HSE06-D3(BJ) against r²SCAN+rVV10": {"on_each_member's_sign": {"agree": 1, "disagree": 0, "too_close_to_tell": 1}, "on_each_pair's_order": {"agree": 1, "disagree": 0}, "mean_difference": 0.02, "mean_absolute_difference_as_percent_of_the_mean_size": 8.5, "mean_absolute_difference_in_changes_between_members_as_percent_of_their_mean_size": 4.3}, "rev-vdW-DF2 against r²SCAN+rVV10": {"on_each_member's_sign": {"agree": 1, "disagree": 0, "too_close_to_tell": 1}, "on_each_pair's_order": {"agree": 1, "disagree": 0}, "mean_difference": 0.07, "mean_absolute_difference_as_percent_of_the_mean_size": 29.8, "mean_absolute_difference_in_changes_between_members_as_percent_of_their_mean_size": 4.3}, "ωB97M-V against r²SCAN+rVV10": {"on_each_member's_sign": {"agree": 1, "disagree": 0, "too_close_to_tell": 1}, "on_each_pair's_order": {"agree": 1, "disagree": 0}, "mean_difference": 0.03, "mean_absolute_difference_as_percent_of_the_mean_size": 12.8, "mean_absolute_difference_in_changes_between_members_as_percent_of_their_mean_size": 4.3}, "CCSD(T) on a cluster against r²SCAN+rVV10": {"on_each_member's_sign": {"agree": 1, "disagree": 0, "too_close_to_tell": 1}, "on_each_pair's_order": {"agree": 1, "disagree": 0}, "mean_difference": 0.09, "mean_absolute_difference_as_percent_of_the_mean_size": 38.3, "mean_absolute_difference_in_changes_between_members_as_percent_of_their_mean_size": 8.5}, "RPBE against r²SCAN+rVV10": {"on_each_member's_sign": {"agree": 1, "disagree": 0, "too_close_to_tell": 1}, "on_each_pair's_order": {"agree": 1, "disagree": 0}, "mean_difference": 1.15, "mean_absolute_difference_as_percent_of_the_mean_size": 489.4, "mean_absolute_difference_in_changes_between_members_as_percent_of_their_mean_size": 72.3}}}, {"quantity": "the adsorption energy, in eV", "methods_and_checks": ["Plane-wave PAW DFT on slabs in the DFT code, with no zero-point terms. A learned potential proposed the structures, r²SCAN+rVV10 converged them, and any other method is a single point on those. This sort of step missed our check against measurements. Against 4 measured apparent activation energies, of silanes with silica's OH and of water with Al–CH₃, with zero-point terms added, r²SCAN+rVV10 was off by 0.27 eV on average (31% of their mean size), and too low in 2. On the same structures the error was 0.26 eV (30%) in HSE06-D3(BJ), 0.28 eV (33%) in rev-vdW-DF2, 0.48 eV (56%) in RPBE. Of 5 differences over 0.3 eV between those cases, r²SCAN+rVV10 had the right sign in 3, and was off by 0.45 eV (55%) on average. One reference was measured in supercritical CO₂, and one is our slope through two measured rates. No barrier of a metal precursor, or on a nitride, was checked. As a rough test of energies, one molecule's ligand exchanges in r²SCAN+rVV10 released this share of a whole cycle's measured heat, which includes the film's condensation: 72% for Al₂O₃. RPBE has no dispersion term, so can put a state that dispersion binds, as it does a large adsorbed molecule, far too high. The methods' agreement is therefore also counted without it. A value “on a cluster” is a hybrid's on the slab, corrected to the named method on a cluster that is cut from it, and so isn't independent of that hybrid's."], "members": [{"member": "Cl", "note": "Its own record lists a doubt. It lies at whichever site of one amorphous patch its own search chose, so a difference from another member can be that of their sites.", "r²SCAN+rVV10": -0.81, "CCSD(T) on a cluster": -0.85, "HSE06-D3(BJ)": -0.95, "rev-vdW-DF2": -0.73, "RPBE": 0.41, "ωB97M-V": -0.88}, {"member": "OMe", "note": "It lies at whichever site of one amorphous patch its own search chose, so a difference from another member can be that of their sites.", "r²SCAN+rVV10": -1.42, "CCSD(T) on a cluster": -1.47, "HSE06-D3(BJ)": -1.55, "rev-vdW-DF2": -1.36, "RPBE": 0.05, "ωB97M-V": -1.47}], "agreement": {"margin": 0.03, "all methods but CCSD(T) on a cluster and RPBE": {"on_each_member's_sign": {"agree": 2, "disagree": 0}, "on_each_pair's_order": {"agree": 1, "disagree": 0}}, "all methods": {"on_each_member's_sign": {"agree": 0, "disagree": 2}, "on_each_pair's_order": {"agree": 1, "disagree": 0}}, "HSE06-D3(BJ) against r²SCAN+rVV10": {"on_each_member's_sign": {"agree": 2, "disagree": 0}, "on_each_pair's_order": {"agree": 1, "disagree": 0}, "mean_difference": -0.135, "mean_absolute_difference_as_percent_of_the_mean_size": 12.1, "mean_absolute_difference_in_changes_between_members_as_percent_of_their_mean_size": 1.6}, "rev-vdW-DF2 against r²SCAN+rVV10": {"on_each_member's_sign": {"agree": 2, "disagree": 0}, "on_each_pair's_order": {"agree": 1, "disagree": 0}, "mean_difference": 0.07, "mean_absolute_difference_as_percent_of_the_mean_size": 6.3, "mean_absolute_difference_in_changes_between_members_as_percent_of_their_mean_size": 3.3}, "ωB97M-V against r²SCAN+rVV10": {"on_each_member's_sign": {"agree": 2, "disagree": 0}, "on_each_pair's_order": {"agree": 1, "disagree": 0}, "mean_difference": -0.06, "mean_absolute_difference_as_percent_of_the_mean_size": 5.4, "mean_absolute_difference_in_changes_between_members_as_percent_of_their_mean_size": 3.3}, "CCSD(T) on a cluster against r²SCAN+rVV10": {"on_each_member's_sign": {"agree": 2, "disagree": 0}, "on_each_pair's_order": {"agree": 1, "disagree": 0}, "mean_difference": -0.045, "mean_absolute_difference_as_percent_of_the_mean_size": 4.0, "mean_absolute_difference_in_changes_between_members_as_percent_of_their_mean_size": 1.6}, "RPBE against r²SCAN+rVV10": {"on_each_member's_sign": {"agree": 0, "disagree": 2}, "on_each_pair's_order": {"agree": 1, "disagree": 0}, "mean_difference": 1.34, "mean_absolute_difference_as_percent_of_the_mean_size": 120.6, "mean_absolute_difference_in_changes_between_members_as_percent_of_their_mean_size": 41.0}}}, {"quantity": "the reaction energy, in eV", "methods_and_checks": ["Plane-wave PAW DFT on slabs in the DFT code, with no zero-point terms. A learned potential proposed the structures, r²SCAN+rVV10 converged them, and any other method is a single point on those. This sort of step missed our check against measurements. Against 4 measured apparent activation energies, of silanes with silica's OH and of water with Al–CH₃, with zero-point terms added, r²SCAN+rVV10 was off by 0.27 eV on average (31% of their mean size), and too low in 2. On the same structures the error was 0.26 eV (30%) in HSE06-D3(BJ), 0.28 eV (33%) in rev-vdW-DF2, 0.48 eV (56%) in RPBE. Of 5 differences over 0.3 eV between those cases, r²SCAN+rVV10 had the right sign in 3, and was off by 0.45 eV (55%) on average. One reference was measured in supercritical CO₂, and one is our slope through two measured rates. No barrier of a metal precursor, or on a nitride, was checked. As a rough test of energies, one molecule's ligand exchanges in r²SCAN+rVV10 released this share of a whole cycle's measured heat, which includes the film's condensation: 72% for Al₂O₃. RPBE has no dispersion term, so can put a state that dispersion binds, as it does a large adsorbed molecule, far too high. The methods' agreement is therefore also counted without it. A value “on a cluster” is a hybrid's on the slab, corrected to the named method on a cluster that is cut from it, and so isn't independent of that hybrid's."], "members": [{"member": "Cl", "note": "Its own record lists a doubt. It lies at whichever site of one amorphous patch its own search chose, so a difference from another member can be that of their sites.", "r²SCAN+rVV10": -0.7, "HSE06-D3(BJ)": -0.81, "rev-vdW-DF2": -0.65, "RPBE": -0.02, "ωB97M-V": -0.76}, {"member": "OMe", "note": "It lies at whichever site of one amorphous patch its own search chose, so a difference from another member can be that of their sites.", "r²SCAN+rVV10": -0.93, "CCSD(T) on a cluster": -0.96, "HSE06-D3(BJ)": -1.03, "rev-vdW-DF2": -0.86, "RPBE": -0.28, "ωB97M-V": -0.94}], "agreement": {"margin": 0.03, "all methods but RPBE and CCSD(T) on a cluster": {"on_each_member's_sign": {"agree": 2, "disagree": 0}, "on_each_pair's_order": {"agree": 1, "disagree": 0}}, "all methods": {"on_each_member's_sign": {"agree": 1, "disagree": 0, "too_close_to_tell": 1}, "on_each_pair's_order": {"agree": 1, "disagree": 0}}, "HSE06-D3(BJ) against r²SCAN+rVV10": {"on_each_member's_sign": {"agree": 2, "disagree": 0}, "on_each_pair's_order": {"agree": 1, "disagree": 0}, "mean_difference": -0.105, "mean_absolute_difference_as_percent_of_the_mean_size": 12.9, "mean_absolute_difference_in_changes_between_members_as_percent_of_their_mean_size": 4.3}, "rev-vdW-DF2 against r²SCAN+rVV10": {"on_each_member's_sign": {"agree": 2, "disagree": 0}, "on_each_pair's_order": {"agree": 1, "disagree": 0}, "mean_difference": 0.06, "mean_absolute_difference_as_percent_of_the_mean_size": 7.4, "mean_absolute_difference_in_changes_between_members_as_percent_of_their_mean_size": 8.7}, "ωB97M-V against r²SCAN+rVV10": {"on_each_member's_sign": {"agree": 2, "disagree": 0}, "on_each_pair's_order": {"agree": 1, "disagree": 0}, "mean_difference": -0.035, "mean_absolute_difference_as_percent_of_the_mean_size": 4.3, "mean_absolute_difference_in_changes_between_members_as_percent_of_their_mean_size": 21.7}, "RPBE against r²SCAN+rVV10": {"on_each_member's_sign": {"agree": 1, "disagree": 0, "too_close_to_tell": 1}, "on_each_pair's_order": {"agree": 1, "disagree": 0}, "mean_difference": 0.665, "mean_absolute_difference_as_percent_of_the_mean_size": 81.6, "mean_absolute_difference_in_changes_between_members_as_percent_of_their_mean_size": 13.0}}}]}